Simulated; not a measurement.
{"step": "Ni(iPr-dad)2* → Ni(iPr-dad)* + iPr-dad*", "abbreviations": {"iPr-dad": "1,4-diisopropyl-1,4-diazabutadiene, C8H16N2"}, "face": "NiSi(010)", "about": "Part of a network of reactions for the thermal atomic layer deposition of NiSi on itself. The slab was cut from the crystal at rev-vdW-DF2's lattice (a = 5.156, b = 3.364, c = 5.600 Å), and is 6.7 Å thick, with its lowest 40% of atoms held and Ni and Si outermost. In rev-vdW-DF2 its surface energy is 16% above that of the lowest face that was tried, (111), at chemical potentials midway between those of the film's equilibria with its two neighbouring solids. In rev-vdW-DF2's tests of this slab with Cl, CO and an adatom, a finer k-mesh than the energies' moved an energy of adsorption by up to 0.01 eV (0.9%), a wider cell (where the site was the same) by 0.05 eV (3.9%), and more held layers by 0.03 eV (2.3%), where the percentages are of those energies' mean size. Large adsorbates in the wide cell also shift the top atoms sideways, by up to 0.5 Å, which those tests don't cover. ", "method": "Plane-wave PAW DFT in our DFT code. rev-vdW-DF2 made the structures and vibrations, from starts that learned potentials proposed, and r²SCAN+rVV10, optB88-vdW and RPBE are single points on those structures. optB88-vdW is close kin to rev-vdW-DF2, so their agreement shows little, and RPBE has no dispersion, so it binds large fragments too weakly. A star marks what is adsorbed. Each fragment is alone in its cell on a clean face, where a film that grows is crowded and rough. Energies are electronic, with no zero-point energy unless they say so. The slab is Ni60Si60, with its lowest 48 atoms held, in a cell of 1.73 nm² by 27.5 Å, with a dipole correction. Its k-mesh is 2×2 shifted for structures and 3×3 shifted for energies, which are extrapolated from a Gaussian smearing of 0.2 eV. Each energy had a search for lower electronic states. rev-vdW-DF2's also tested for a magnet, and the other methods have spin only where it found one. Wavenumbers are with the slab held still, so by the reduced mass the stretch of a bond to one of its atoms is too low, by up to about half where that atom is much the lighter. Reactants and products are each at their lowest found, and apart, from runs that aren't among those timed here. For a metal complex that any cycle doses, a whole silane, H2, O2, O3 and N2O, that is only among the forms in which it lands from the gas. Free molecules and solids were relaxed in rev-vdW-DF2 too, in cells and meshes of their own, and each method has one cutoff for them and the slab. Atoms count as bonded within 1.22 times the sum of their covalent radii plus 0.1 Å, and hollows of different stacking aren't told apart.", "search": "The learned potential PET-MAD began 64 scans, and refined the lowest. Another learned potential climbed from 32 copies of the lowest tops. A second search began from a low pose of Ni(iPr-dad)2* that DFT had relaxed. DFT tried 4 of the lowest paths, and a lower one may exist. Moves between sites and conformers are taken to be faster than the step. One calculator jumped between all these structures, which is the likely cause of any warning on its trajectory's energy.", "known_errors": ["Against 15 barriers of small molecules on Ru, Rh, Ir and NiAl, derived from measurements (three are those of functionals that match molecular beams, one of them RPBE), the mean absolute error was 0.41 eV (46% of the mean size) in rev-vdW-DF2, 0.50 (55%) in r²SCAN+rVV10, 0.35 (39%) in optB88-vdW and 0.16 (18%) in RPBE. On average rev-vdW-DF2 put the 7 from the gas 0.56 eV (77%) too low, the 5 splittings on the surface 0.29 eV (31%) too low and the 3 recombinations 0.28 eV (22%) too high. In rev-vdW-DF2, 29 differences between them of over 0.2 eV (0.87 on average) were 58% off, and 86% had the right sign. So rev-vdW-DF2 missed our pass mark (0.2 eV and 25%, with differences under 50% off and 85% right in sign). RPBE met it. Trends between faces are barely tested. No measured case had a halogen, a precursor or a large ligand, or was on Mo or a silicide.", "In all 26 whole reactions that were checked against tabulated enthalpies (of metal halides, carbonyls and RuO₄), all four methods put the way from the gaseous precursor to the film too far uphill, by a mean 1.6 to 1.9 eV a molecule (47% to 57% of the mean size). Their spread doesn't show this error, and how it's shared among the steps is unknown.", "A random 162 steps were searched again on PET-MAD alone, about three times as hard and from another seed. In rev-vdW-DF2 its top was over 0.1 eV lower (about 14% of a typical barrier) in 24, and that much higher in 11. Only 10 of the lower ones were converged saddles that lead to the products, and those were at most 0.5 eV lower.", "As a test of the program alone, VASP made r²SCAN+rVV10 single points on the same structures for 1099 steps of smaller fragments without spin. Its barriers differed from our DFT code's by a mean 0.004 eV (0.6% of their mean size), and by at most 0.03."], "outcome": "The top is a saddle that was converged on DFT's forces, with a negative curvature along its mode. DFT relaxations from its two sides gave the structures before and after it. Those could stop at 0.05 eV/Å, so either may be a shelf and no true minimum. The saddle's mode hardly changes the reacting Ni–N distance, so it's mainly another motion, such as a turn, a slide or an approach to the slab.", "top_above_the_reactants_eV": {"rev-vdW-DF2": 0.67, "r²SCAN+rVV10": 0.71, "optB88-vdW": 0.75}, "top_above_the_free_molecule_eV": {"rev-vdW-DF2": -2.67, "r²SCAN+rVV10": -3.19, "optB88-vdW": -2.65, "signs": "agree"}, "reaction_energy_eV": {"rev-vdW-DF2": -2.6, "r²SCAN+rVV10": -2.85, "optB88-vdW": -2.43, "signs": "agree"}, "rates": {"about": "By transition-state theory, at kT/h over the highest in free energy of the top and the two sides, with no tunnelling, diffusion or count of equivalent paths. Where two fragments meet, a constant is per site, and is to be multiplied by both coverages. The adsorbate's atoms vibrate harmonically on a rigid slab, with imaginary modes and those under 50 cm⁻¹ raised to that, which understates the entropy of what is loosely bound.", "°C": [200, 300, 400], "forward": {"rev-vdW-DF2_zero_point_change_to_the_top_eV": -0.08, "rev-vdW-DF2_prefactor_over_the_top_at_300_°C_per_s": "1.5e+13", "log10_rate_constant_per_s": {"rev-vdW-DF2": [6.8, 8.0, 8.8], "r²SCAN+rVV10": [6.4, 7.7, 8.5], "optB88-vdW": [6.0, 7.3, 8.3], "RPBE": [6.9, 8.1, 8.9], "range": [0.9, 0.8, 0.6], "range_without_RPBE": [0.8, 0.7, 0.5]}}, "backward": {"rev-vdW-DF2_zero_point_change_to_the_top_eV": -0.06, "rev-vdW-DF2_prefactor_over_the_top_at_300_°C_per_s": "2.3e+12", "log10_rate_constant_per_s": {"rev-vdW-DF2": [-21.9, -15.9, -11.7], "r²SCAN+rVV10": [-24.9, -18.4, -13.8], "optB88-vdW": [-20.8, -15.0, -10.9], "RPBE": [-21.5, -15.6, -11.4], "range": [4.1, 3.4, 2.9], "range_without_RPBE": [4.1, 3.4, 2.9]}}, "from_the_gas": {"about": "Of an ideal gas that is trapped at every collision, and then either leaves or takes this step, on 15 sites a nm².", "collisions_per_site_and_s_at_10_Pa": [4400.0, 4000.0, 3700.0], "log10_chance_per_collision": {"rev-vdW-DF2": [0.0, 0.0, 0.0], "r²SCAN+rVV10": [0.0, 0.0, 0.0], "optB88-vdW": [0.0, 0.0, 0.0], "RPBE": [-4.4, -4.9, -5.3], "range": [4.4, 4.9, 5.3], "range_without_RPBE": [0.0, 0.0, 0.0]}}}, "in_rev-vdW-DF2": {"apart": {"Ni(iPr-dad)2*": "N to 1 Si (×2); C to 1 Si", "Ni(iPr-dad)*": "Ni to 3 Ni and 4 Si; N to 1 Si (×2)", "iPr-dad*": "N to 1 Ni and 1 Si; C to 1 Si; N to 1 Si"}, "along_the_path": {"before": {"eV_against_the_top_on_the_structures_mesh": -0.11, "parting_Ni1–N43_Å": 2.03, "bonded": "Ni to 1 Si; N to 1 Si (×3)"}, "top": {"eV_against_the_top_on_the_structures_mesh": 0.0, "parting_Ni1–N43_Å": 2.04, "bonded": "Ni to 1 Ni and 2 Si; N to 1 Si (×3)"}, "after": {"eV_against_the_top_on_the_structures_mesh": -0.69, "parting_Ni1–N43_Å": 3.48, "bonded": "Ni to 3 Ni and 3 Si; N to 1 Si (×2); C to 1 Ni; N to 1 Ni and 1 Si"}}, "at_the_top": {"bonds_to_the_slab_Å": {"Ni1–Si(s)": [2.53, 2.77], "Ni1–Ni(s)": [2.75], "N17–Si(s)": [1.91], "N38–Si(s)": [1.82], "N43–Si(s)": [1.87]}, "own_bonds_Å": {"C2–C6": 1.53, "C6–C8": 1.53, "C6–N12": 1.46, "N12–C13": 1.28, "Ni1–C15": 1.96, "C13–C15": 1.46, "Ni1–N17": 2.08, "C15–N17": 1.41, "N17–C18": 1.53, "C18–C20": 1.53, "C18–C24": 1.52, "C28–C32": 1.53, "C32–C34": 1.53, "C32–N38": 1.5, "N38–C39": 1.4, "C39–C41": 1.34, "Ni1–N43": 2.04, "C41–N43": 1.42, "N43–C44": 1.51, "C44–C46": 1.53, "C44–C50": 1.52}, "bader_charge_e": -1.62, "bader_charges_e": {"Ni1": 0.46, "C2": 0.03, "C6": 0.36, "C8": 0.03, "N12": -1.1, "C13": 0.65, "C15": 0.2, "N17": -1.27, "C18": 0.27, "C20": 0.01, "C24": 0.02, "C28": 0.02, "C32": 0.32, "C34": 0.01, "N38": -1.37, "C39": 0.34, "C41": 0.28, "N43": -1.35, "C44": 0.3, "C46": -0.0, "C50": 0.02}, "work_function_eV": {"clean": 5.02, "with_it": 3.79}, "d_band_centre_of_the_bonded_atoms_when_clean_eV": -1.77, "largest_move_of_a_slab_atom_Å": 0.58, "wavenumbers_cm-1": "84i 30 44 59 62 74 76 81 97 104 117 118 119 127 132 139 152 160 185 189 195 212 213 223 227 233 235 243 253 259 278 287 298 304 316 328 334 362 382 410 418 427 440 477 485 500 535 541 557 568 638 650 723 742 750 764 819 841 862 871 875 893 897 900 903 909 911 916 920 930 930 943 947 983 1003 1042 1080 1097 1098 1102 1113 1117 1131 1131 1145 1150 1153 1155 1185 1226 1279 1285 1291 1298 1309 1323 1331 1332 1334 1339 1342 1343 1353 1357 1360 1362 1363 1365 1391 1398 1402 1412 1426 1427 1429 1431 1436 1437 1439 1443 1444 1444 1454 1460 1469 1599 1616 2706 2828 2830 2850 2863 2866 2891 2900 2934 2940 2942 2943 2947 2957 2970 2975 2981 3001 3001 3004 3008 3011 3011 3015 3017 3022 3027 3030 3030 3033 3050 3080", "structure_Å": "Ni1 0.00 0.00 1.56; C2 -3.35 0.57 6.55; H3 -4.14 0.88 5.85; H4 -3.48 1.11 7.50; H5 -3.45 -0.51 6.74; C6 -1.96 0.86 5.96; H7 -1.89 1.95 5.74; C8 -0.85 0.47 6.93; H9 -0.95 1.03 7.87; H10 0.14 0.67 6.51; H11 -0.91 -0.61 7.16; N12 -1.81 0.09 4.73; C13 -1.87 0.73 3.61; H14 -2.01 1.83 3.59; C15 -1.82 0.18 2.27; H16 -2.44 0.81 1.59; N17 -1.70 -1.16 1.84; C18 -2.22 -2.37 2.64; H19 -2.21 -3.17 1.87; C20 -3.67 -2.10 3.03; H21 -3.73 -1.36 3.84; H22 -4.27 -1.73 2.17; H23 -4.13 -3.04 3.37; C24 -1.43 -2.91 3.82; H25 -2.01 -3.74 4.24; H26 -1.31 -2.15 4.60; H27 -0.46 -3.32 3.52; C28 1.08 2.52 4.28; H29 0.38 1.67 4.28; H30 2.04 2.16 4.69; H31 0.69 3.30 4.95; C32 1.26 3.08 2.87; H33 0.30 3.49 2.52; C34 2.30 4.19 2.86; H35 2.49 4.55 1.83; H36 1.95 5.05 3.45; H37 3.27 3.87 3.28; N38 1.56 1.96 1.92; C39 2.76 1.28 2.20; H40 3.64 1.88 2.48; C41 2.88 -0.05 2.12; H42 3.85 -0.51 2.34; N43 1.79 -0.93 1.90; C44 1.78 -2.02 2.94; H45 0.99 -2.71 2.59; C46 3.08 -2.81 3.05; H47 3.46 -3.12 2.06; H48 3.87 -2.25 3.57; H49 2.89 -3.73 3.63; C50 1.41 -1.43 4.30; H51 2.20 -0.74 4.63; H52 1.31 -2.22 5.05; H53 0.46 -0.87 4.26; Si(s) 1.05 2.16 0.19; Si(s) 1.46 -1.51 0.15; Ni(s) -1.19 1.94 0.02; Si(s) -2.34 -1.43 0.07"}}, "notes": ["Ni(iPr-dad)2* is taken as it lands from the gas, with no full bond from its Ni to the slab. A form with one may be much lower, and may be the one in which it lands on another face."], "doubts": ["Some of these results are doubtful; see the notes after them."], "notes_on_the_results": {"doubts": ["Ni(iPr-dad)* moves distant atoms of the slab by up to 0.43 Å, so its energy may include a change of the face itself.", "The top moves distant atoms of the slab by up to 0.43 Å, so its energy may include a change of the face itself."]}, "run_times": ["a search for a fragment's poses with the learned potential PET-MAD (173 atoms): 2,035 s on 16 vCPUs (AMD EPYC).", "a search for a step's saddles with the learned potential PET-MAD, 2 runs (173 atoms): 3,247 to 6,247 s each on 16 vCPUs (Intel Xeon).", "rev-vdW-DF2 search for a saddle and its ends in our DFT code, with the learned potential PET-MAD choosing the steps, 3 runs (173 atoms): 6,019 to 8,996 s each on 16 vCPUs (AMD EPYC, Intel Xeon).", "rev-vdW-DF2 relaxation of a slab in our DFT code (120 atoms): 128 s on 16 vCPUs (Intel Xeon).", "rev-vdW-DF2 single point on a slab in our DFT code, with a search for lower electronic states, 2 runs (120 atoms): 47 to 2,034 s each on 16 vCPUs (AMD EPYC, Intel Xeon).", "r²SCAN+rVV10 single point on a slab in our DFT code, with a search for lower electronic states, 2 runs (120 to 173 atoms): 457 to 1,125 s each on 16 vCPUs (AMD EPYC, Intel Xeon).", "optB88-vdW single point on a slab in our DFT code, with a search for lower electronic states, 2 runs (120 to 173 atoms): 124 to 133 s each on 16 vCPUs (AMD EPYC).", "RPBE single point on a slab in our DFT code, with a search for lower electronic states, 2 runs (120 to 173 atoms): 61 to 89 s each on 16 vCPUs (AMD EPYC).", "searches for saddles and their ends with a learned potential, and not DFT (173 atoms): 37 s on one shared H100.", "a run of our DFT code that needed more memory (173 atoms): 415 s on 16 vCPUs (AMD EPYC).", "rev-vdW-DF2 single point on a slab in our DFT code, with a search for lower electronic states (173 atoms): 854 s on 32 vCPUs (AMD EPYC).", "rev-vdW-DF2 force constants of an adsorbate by finite differences in our DFT code, 9 runs (173 atoms): 1,191 to 4,326 s each on 16 vCPUs (AMD EPYC, Intel Xeon)."]}